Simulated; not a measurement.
{"formula": "YAgS2", "space_group": "P3m1", "property": "phonon spectrum", "method": {"name": "harmonic phonons by finite displacements in r²SCAN", "program": "The DFT code for the forces and phonopy 4.13 for the interpolation, with our own scripts for the force constants and sums", "known_error": "In our tests of r²SCAN on insulators without moments, the highest optical frequency at Γ, without any longitudinal shift, was typically 1.3% from the measured one (91 crystals) and the entropy at 298 K 1.2% (62), with nine in ten within about 6 and 4%, but one soft polar mode was 30% too low."}, "notes": ["The force constants are from frozen waves at 13 distinct wavevectors, on a superlattice that is at least 16 Å across.", "The LO–TO splitting is from Born charges and ε∞ found by perturbation theory with r²SCAN.", "The optical frequencies at Γ are without the shift of the longitudinal modes.", "The sums over the modes are given whether or not the crystal survives to each temperature, and leave out anharmonicity and thermal expansion.", "An instability between the calculated wavevectors could be missed, as could a weak one to a uniform strain.", "The Debye temperature is that of a Debye spectrum with the same mean frequency, and can lie far from the usual one, which rests on the sound waves.", "The dispersion's lines are in the reciprocal axes of the conventional cell, and run from Γ up to the wave that doubles the primitive cell. A point with * is interpolated, which is least sure for the lowest branches, and can make a real mode imaginary. At ζ = 0 the longitudinal modes have their shift for that direction.", "The remaining notes are on the crystal's structure and ground state.", "r²SCAN puts Cu's and Ag's filled d levels too high, so such a compound's gap is typically 0.6 to 1.1 eV too narrow, and can close."], "caution": "The crystal's structure or ground state is in some doubt; see the notes after the results.", "values": {"has_imaginary_modes": false, "highest_frequency_cm-1": 342, "optical_frequencies_at_gamma_cm-1": [53, 53, 132, 192, 192, 225, 225, 247, 320], "highest_longitudinal_frequency_at_gamma_cm-1": 342, "frequencies_at_zone_boundary_cm-1": {"A": [16, 16, 64, 64, 84, 119, 197, 197, 221, 221, 269, 342], "M": [36, 54, 84, 87, 100, 181, 216, 223, 225, 250, 290, 310], "L": [38, 52, 65, 96, 98, 181, 216, 217, 226, 254, 282, 310]}, "dispersion_cm-1": {"(ζ, 0, 0)": {"ζ = 0": [0, 0, 0, 53, 53, 132, 192, 220, 225, 247, 308, 320], "ζ = 1/8*": [18, 26, 44, 59, 76, 130, 196, 224, 226, 243, 305, 319], "ζ = 1/4": [35, 37, 59, 78, 111, 137, 204, 222, 226, 243, 299, 316], "ζ = 3/8*": [36, 49, 72, 94, 101, 169, 213, 219, 225, 249, 293, 312], "ζ = 1/2": [36, 54, 84, 87, 100, 181, 216, 223, 225, 250, 290, 310]}, "(ζ, ζ, 0)": {"ζ = 0": [0, 0, 0, 53, 53, 132, 192, 220, 225, 247, 308, 320], "ζ = 1/6*": [37, 42, 61, 90, 111, 144, 210, 219, 229, 247, 294, 313], "ζ = 1/4": [38, 52, 73, 89, 126, 170, 215, 223, 237, 254, 285, 307], "ζ = 1/3*": [37, 56, 77, 82, 147, 169, 214, 225, 241, 264, 279, 304], "ζ = 1/2": [36, 54, 84, 87, 100, 181, 216, 223, 225, 250, 290, 310]}, "(0, 0, ζ)": {"ζ = 0": [0, 0, 0, 53, 53, 133, 192, 192, 225, 225, 274, 342], "ζ = 1/8*": [7, 7, 28, 54, 54, 132, 193, 193, 225, 225, 274, 342], "ζ = 1/4": [12, 12, 54, 58, 58, 128, 194, 194, 223, 223, 272, 342], "ζ = 3/8*": [15, 15, 62, 62, 75, 123, 196, 196, 222, 222, 270, 342], "ζ = 1/2": [16, 16, 64, 64, 84, 119, 197, 197, 221, 221, 269, 342]}}, "density_of_states": {"bin_width_cm-1": 20, "percent_of_modes": [0, 11, 7, 9, 8, 5, 3, 2, 5, 1, 11, 13, 9, 3, 6, 7, 1, 0]}, "mean_frequency_cm-1": 167, "mean_frequency_by_element_cm-1": {"Ag": 64, "Y": 139, "S": 233}, "debye_temperature_of_the_mean_frequency_K": 321, "widest_gap_cm-1": 11, "branch_groups": [{"branches": 6, "range_cm-1": [0, 181], "kinetic_energy_percent": {"Ag": 49, "Y": 39, "S": 12}}, {"branches": 6, "range_cm-1": [192, 342], "kinetic_energy_percent": {"S": 88, "Y": 11}}], "zero_point_energy_meV_per_atom": 31.1, "vibrational_free_energy_meV_per_atom": {"50 K": 30, "100 K": 24, "200 K": 2, "298 K": -31, "600 K": -174, "1000 K": -424}, "vibrational_entropy_J_per_K_mol_atoms": {"50 K": 6.2, "100 K": 14.5, "200 K": 27.6, "298 K": 36.6, "600 K": 53.4, "1000 K": 66.0}, "isochoric_heat_capacity_J_per_K_mol_atoms": {"50 K": 8.6, "100 K": 15.6, "200 K": 21.6, "298 K": 23.3, "600 K": 24.5, "1000 K": 24.8}, "isochoric_specific_heat_at_298_K_J_per_g_K": 0.357, "mean_on_site_force_constant_N_per_m": {"Ag": 38, "Y": 126, "S": 110}, "rms_displacement_along_one_axis_at_298_K_Å": {"Ag": 0.177, "Y": 0.104, "S": 0.104}, "rms_displacement_along_one_axis_at_0_K_Å": {"Ag": 0.056, "Y": 0.042, "S": 0.052}, "rms_displacement_by_axis_at_298_K_Å": {"Ag": {"c": 0.118, "perpendicular to c": 0.201}, "Y": {"c": 0.122, "perpendicular to c": 0.093}, "S": {"c": 0.104, "perpendicular to c": 0.104}}}, "structure": {"cell": {"a": 4.033, "c": 6.634}, "sites": [["Ag", "1a", 0, 0, 0], ["Y", "1b", "1/3", "2/3", 0.4217], ["S", "1a", 0, 0, 0.6283], ["S", "1c", "2/3", "1/3", 0.1869]], "relaxed_in": "r²SCAN", "starting_structure": "a calculated one from the Open Quantum Materials Database"}, "ground_state": {"method": "r²SCAN", "program": "dft", "energy_above_hull_meV_per_atom": 8, "magnetic_order": "none"}, "notes_on_the_results": {"notes": ["The zone's boundary is listed only where a wave doubles the cell. The softest mode there has 60% of its kinetic energy on Ag, 23% on Y and 16% on S, and moves the atoms mostly perpendicular to c. Ag moves furthest.", "The remaining notes are on the crystal's structure and ground state.", "The crystal lies 8 meV per atom above another structure of this formula, one built by analogy with a form of YCuS₂, in space group Pnma."]}, "run_times": {"this_property": ["r²SCAN single point, 97 runs: from 5 s (4 atoms, 192 k-points) to 38 s (16 atoms, 48 k-points) on 4 vCPUs (AMD EPYC), summing to 37 min.", "r²SCAN DFPT permittivity and Born charges with their ground state (4 atoms, 196 k-points, further k-points of its own for the field's response): 28 s on 4 vCPUs (AMD EPYC).", "phonopy, phonon spectrum and thermal properties from given force constants (4 atoms): 2 s on 4 vCPUs (AMD EPYC).", "phonopy, phonon density of states from given force constants (4 atoms): 1 s on 4 vCPUs (AMD EPYC).", "phonopy, phonon dispersion from given force constants (4 atoms): 1 s on 4 vCPUs (AMD EPYC).", "Together these used 2.5 vCPU-hours."]}}